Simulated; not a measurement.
{"formula": "Ba3CaAm2O9", "space_group": "P-3m1", "property": "refractive index and optical absorption", "method": {"name": "r²SCAN by independent particles, moved to HSE06's gap, without excitons, local fields, phonons or spin–orbit coupling", "program": "dft", "known_error": "We have no test on magnets, and in our tests on 54 other crystals with direct gaps over 1.2 eV, it missed the refractive index measured below the gap by 3% on average."}, "notes": ["Spin–orbit coupling, which is left out, splits a partly filled f shell, and may change the gap and this spectrum markedly.", "The onsets share the error of HSE06's gap. We have no test on such magnets, and in our tests on four magnetic dioxides of actinides HSE06 missed the measured gap by 0.3 eV on average.", "The remaining notes are on the crystal's structure and ground state.", "Nearly all the compounds of Am from which the hull is built are copies of like elements' compounds, so a missing competing phase is likelier than usual.", "A partly filled 5f shell has several states in r²SCAN, and a calculation can end in one that is up to 0.1 eV per atom above the lowest, with another gap and another ranking of the magnetic orders. In our tests against measurement, r²SCAN bound trivalent americium too weakly, by about 0.8 eV for each Am atom, and tetravalent by 0.4. So it can make americium divalent where it really isn't.", "r²SCAN puts the filled 5f levels of americium too high and the empty ones too low, so the real gap may be much wider than r²SCAN's, as it was by 1.5 to 2 eV in our tests of three dioxides.", "With spin–orbit coupling a gap in r²SCAN is usually too narrow, so it needn't be nearer the real one than the gap without.", "r²SCAN can choose the wrong magnetic order, or give one to a crystal that really has none."], "caution": "Some of these results are doubtful; see the notes after them.", "values": {"refractive_index_at_long_wavelengths": 2.12, "electronic_permittivity": 4.48, "refractive_index_at_589_nm": 2.19, "birefringence_at_long_wavelengths": 0.003, "birefringence_at_589_nm": 0.001, "abbe_number": 18, "onset_of_direct_absorption_at_1_per_μm_eV": 3.22, "onset_above_band_gap_eV": 0.16, "onset_of_direct_absorption_at_10_per_μm_eV": 3.5, "direct_absorption_at_589_nm_per_μm": 0, "efficiency_of_an_ideal_solar_cell_0.5_μm_thick_by_direct_absorption_percent": 1.9}, "structure": {"cell": {"a": 6.12, "c": 7.518}, "sites": [["Ba", "1a", 0, 0, 0], ["Ba", "2d", "1/3", "2/3", 0.3481], ["Ca", "1b", 0, 0, 0.5], ["Am", "2d", "1/3", "2/3", 0.8343], ["O", "3e", 0.5, 0, 0], ["O", "6i", 0.1745, 0.8255, 0.6751]], "relaxed_in": "r²SCAN", "starting_structure": "a guess, made by putting other elements into another crystal's structure, with its cell estimated from like compounds, by learned potentials and a fit to DFT's volumes"}, "ground_state": {"method": "r²SCAN", "program": "dft", "energy_above_hull_meV_per_atom": 0, "magnetic_order": "antiferromagnetic"}, "notes_on_the_results": {"notes": ["Every transition is moved up by 1.53 eV, which makes the least direct gap 3.06 eV, as in HSE06. That is also its band gap, to within 0.02 eV.", "The transition across r²SCAN's least direct gap, at Γ, is forbidden or nearly so: its Kane energy 2|p|²/m is under 0.01 eV. The first transition at that point whose mean Kane energy is 1 eV or more lies 2.78 eV higher.", "Some polarisation reaches 1 per μm at 3.21 eV, and at 3.29 eV all of them do, a spread of 0.08 eV. By axis, it is first reached at 3.21 eV across c and 3.29 eV along c.", "Up to 10 eV, the mean ε₂, smoothed by 0.1 eV, has 5 peaks, of which the lowest in energy and the most prominent are 0.82 at 3.4 eV, 4.5 at 5.3 eV, 6.4 at 7.2 eV and 5.6 at 9.2 eV.", "Sunlight (AM1.5G) offers 1.6 mA/cm² above the band gap of 3.05 eV, of which a film 500 nm thick on a mirror, with no reflection at its front, absorbs 0.7. With only the radiative loss of a perfect absorber with that gap, a film's efficiency would be 1.9%. That is as uncertain as the absorption near the edge.", "The shift exceeds the gap that it corrects, so the strength of the absorption near the edge is uncertain. Where that absorption is strong, the index is uncertain too, even at long wavelengths. In a magnet one shift for all transitions is crude, and those within an ion's own shell, which colour many such crystals, are missing. With Am, spin–orbit coupling could lower the edge by anything from almost nothing to about 1.2 eV, and no value from this spectrum is corrected for that. If p, d or f levels of Am form a band edge, spin–orbit coupling mixes them, which can brighten a weak or forbidden transition, though not one that parity forbids, and can shrink the spread between polarisations. r²SCAN misplaces the f levels of Am, so the transitions from or to them are unreliable.", "The remaining notes are on the crystal's structure and ground state.", "The ground state's moments on americium are the spins alone, without the orbital moments that spin–orbit coupling brings. The real moments on americium, and their order, may be quite different, or they may vanish."]}, "run_times": {"this_property": ["HSE06 single point with band energies, 2 runs (15 atoms, 36 k-points, bands at 3 k-points, spin-polarised): 4.2 to 5.3 min each on 16 vCPUs (Intel Xeon).", "PBEsol+U single point, 2 runs (15 atoms, 18 k-points, spin-polarised): 16 to 24 s each on 4 vCPUs (Intel Xeon).", "PBEsol+U search for the lowest filling of the orbitals (15 atoms, 18 k-points, spin-polarised, light settings): 13 s on 4 vCPUs (Intel Xeon).", "r²SCAN single point with independent-particle optics, 2 runs (15 atoms, 144 k-points, spin-polarised): 3.1 min (1 k-point for the optics, 67 empty bands) and 39 min (95 empty bands, k·p interpolation between the k-points) on 4 vCPUs (Intel Xeon).", "Together these used 5.4 vCPU-hours."]}}